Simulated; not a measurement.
{"formula": "CrCoNiRh", "space_group": "Pmmm", "property": "orbital make-up of the electronic states", "method": {"name": "r²SCAN, with Löwdin's projections of the states", "program": "our DFT code", "known_error": "In our tests on 61 crystals, our DFT code and VASP agreed within 0.05 eV on a centre and 1 point on a share nine times in ten, but another choice of orbitals often changes a share by 10 to 60% of itself, and typically moves a centre by 0.1 eV, or by 0.3 for an early metal's d and 0.7 for a metal's p."}, "notes": ["Our DFT code projects the states on free atoms' orbitals, made orthogonal by Löwdin's method, and our own script averages over energy, so counts and shares are approximate.", "A shell's centre is the mean energy of the middle 80% of its filled states, over all its element's atoms, and its marks are the means around their 10% and 90% points. Its count includes its share of the bonds, so a formally empty shell has one too.", "Energies are from the Fermi level, and states are counted down to −12 eV, or −17 for Cr 3d. A shell may have gaps between its marks, so its centre is a mean and needn't be a level. Weight in a distant band can pull a mark far out, and the centre too.", "Densities of states are of both spins, and are converged to about 5%, except beside narrow peaks and in dips. Those at the Fermi level are averaged over about 0.1 eV, so beside a steep edge they take in its tail.", "The rest of the states lies in shells that aren't named, such as most elements' outer s, or in no orbital, as between the atoms. Most metals' empty p shells aren't projected on, so their neighbours' counts and shares take in part of that weight.", "The remaining notes are on the crystal's structure and ground state.", "r²SCAN puts the magnetic metals Cr, Fe and Co too low in energy beside many of their compounds, so one that has been made can seem unstable, most of all where that element is among its competing phases.", "r²SCAN can give a metal moments that are too large, or that the real one lacks, and can choose the wrong order."], "values": {"filled_shells": {"Cr 3d": {"electrons_per_atom": 5.0, "centre_eV": -2.61, "lower_mark_eV": -4.9, "upper_mark_eV": -0.7}, "Co 3d": {"electrons_per_atom": 7.6, "centre_eV": -2.96, "lower_mark_eV": -4.8, "upper_mark_eV": -0.9}, "Ni 3d": {"electrons_per_atom": 8.8, "centre_eV": -2.22, "lower_mark_eV": -4.2, "upper_mark_eV": -0.9}, "Rh 4d": {"electrons_per_atom": 8.4, "centre_eV": -3.33, "lower_mark_eV": -5.3, "upper_mark_eV": -1.0}}, "states_at_the_fermi_level_per_eV_per_atom": 0.67, "mean_states_per_eV_per_atom_in_ranges_from_the_fermi_level": {"−1.5 to 0 eV": 1.18, "−0.3 to 0 eV": 0.66, "0 to 0.3 eV": 0.81, "0 to 1.5 eV": 0.99}, "shares_at_the_fermi_level_percent": {"Co 3d": 31, "Cr 3d": 24, "Rh 4d": 20, "Ni 3d": 18, "the rest": 6}, "states_at_the_fermi_level_per_eV_per_atom_of_its_element": {"Cr 3d": 0.65, "Co 3d": 0.85, "Ni 3d": 0.48, "Rh 4d": 0.54}}, "structure": {"cell": {"a": 3.698, "b": 3.614, "c": 3.631}, "sites": [["Cr", "1a", 0, 0, 0], ["Co", "1d", 0.5, 0, 0.5], ["Ni", "1g", 0, 0.5, 0.5], ["Rh", "1f", 0.5, 0.5, 0]], "relaxed_in": "r²SCAN", "starting_structure": "a calculated one from the Alexandria database"}, "ground_state": {"method": "r²SCAN", "program": "our DFT code", "energy_above_hull_meV_per_atom": 65, "magnetic_order": "ferrimagnetic"}, "notes_on_the_results": {"notes": ["Within 1.5 eV of the Fermi level the density of states, per eV and atom and averaged over about 0.1 eV, is highest (1.75) at −1.15 eV. Within 1.5 eV of the Fermi level it is lowest (0.64) at −0.10 eV."]}, "run_times": {"this_property": ["Our DFT code, r²SCAN single point with density of states (4 atoms, 10×10×10 k-mesh, 18×18×18 k-mesh for the density of states, spin-polarised): 42 s on 16 vCPUs (AMD EPYC)."]}}